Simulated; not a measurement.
{"material": "amorphous SiO₂/largely crystalline HfO₂ with an oxide layer of Pr, at 10.9×10¹⁴ cations/cm²", "family": "thinner and thicker dipole layers between amorphous silica and largely crystalline hafnia", "design": {"dopant": "Pr", "codopant": null, "share": 50, "cations": 12}, "added_cations_1e14_per_cm2": {"Pr": 10.88}, "method": "Learned potentials made this structure. NEP89 quenched the two films, and PET-MAD relaxed them, and then, with every mass set to 25 u, melted the middle of the stack at 5000 K, held it at 3200 K for 4.5 ps, cooled it to 1400 K in 9 ps and then to 100 K, and relaxed it. r²SCAN in our DFT code at 500 eV (PAW, Γ point, dipole correction) then relaxed it for up to 12 steps, towards 0.12 eV/Å. Atoms tagged 0 stayed where the potentials put them, and those tagged 2 moved as one body. The undoped stacks' and crystalline oxides' values were calculated beforehand in our DFT code, with the same PAW files. A threshold shift is the vacuum step of a blank, which is the same stack with a layer of HfO₂, less this stack's. The learned potential is poor for open 4f shells, so it melted La in place of Pr, and only the DFT relaxation tells the two apart. There Pr is trivalent, with its 4f electrons held in the core, so their levels are left out of the gap. The blank's layer has as many cations as this one. What HSE06 adds to the blank is taken from a blank with eight. No cell was tested for whether bonds still join the silica to the hafnia.", "check_against_measurements": "At this dose the method failed its check. With La, Al and Y, mean shifts from the blank were 0.37 V off, where predicting no shift gives 0.29, though the three came out in the measured order. From the stack with no layer, which wasn't the check's zero, they were 0.20 V off. The measured values were interpolated or scaled from other doses, and the other elements and quantities are unchecked at this one. No measured shift was compared for Pr.", "limits": "There is no silicon channel, gate metal or fixed charge, and the layer was put at the interface by hand. The potentials have no explicit long-range electrostatics. PET-MAD's energies favour large dipoles more than r²SCAN's do, so it probably exaggerates differences between layers. The slab's free faces can set its gap. The melt's height is fixed by an assumed volume for each oxide, which the added thickness mostly repeats.", "note": "This is one small glass. Its step scatters from glass to glass by 0.6 to 1.2 V, depending on the layer, so only the mean of many is a prediction. A state's shares are as our DFT code divides it among the atoms, and another division would give other shares.", "caution": "Some of these results are doubtful; see the notes after them.", "zero_of_the_shifts": "The blank only adds HfO₂ to HfO₂, which should shift nothing, yet its vacuum step lies 0.41 ± 0.05 V from that of the stack with no layer, for an unknown cause. So the zero of these shifts is unsure by about that much, and those from the blank were mostly more negative than the measured ones.", "threshold_shift_of_all_cells_V": {"mean": -0.858, "standard_error": 0.08, "cells": 127, "mean_from_the_stack_with_no_layer": -0.445}, "r2SCAN": {"vacuum_step_hafnia_less_silica_eV": -1.816, "slab_gap_eV": 3.801, "highest_filled_state_shares": {"O": 0.94, "Si": 0.0, "Hf": 0.0, "Pr": 0.05}, "lowest_empty_state_shares": {"O": 0.39, "Si": 0.0, "Hf": 0.61, "Pr": 0.0}, "threshold_shift_V": 0.04, "largest_force_left_eV_per_angstrom": 0.07, "dopants": {"Pr": {"effective_coordination_number": 5.51, "oxygen_bond_angstrom": 2.407, "share_of_its_oxygens_on_Si": 0.33, "share_of_its_oxygens_on_Hf": 0.44}}, "Si_O_Si_bridges": 43, "oxygens_on_one_Si": 10, "O_O_bonds": 0}, "structure_from_the_learned_potentials": {"cell_angstrom": [10.5, 10.5, 31.0], "elements": "O Si O Si O O O O O O Si O Si O O O O Si O Si O O O Si O O Si O O O O Si Si Si O O Si O Si O O O O O O O Si Si Si O Si O Si Si O Si O O O O Si O Si Si O O O O O O Si O O Hf O O O O O O O Hf O O Hf O O Hf Hf Hf Hf O O O O O Hf O O O O O Hf O Hf Hf Hf O Hf O Hf Hf O O O Hf O Hf Hf O O O O Hf O O O O O O Hf O O Hf O O Hf O O Hf Hf O O O Pr O Pr O O O O Pr O O Pr O O Pr O Pr O O O Pr O O Pr O O Pr O Pr Pr Pr", "tags": "100011000101101101011011100110011111000111001110001001111000010000000100112112122211122211122211212112212121122112112112212212222112221121122211111111111111111111111111111111", "positions_angstrom": [[1.623, 3.556, 10.034], [8.499, 0.38, 6.456], [6.005, 5.307, 8.048], [9.253, 5.872, 6.991], [8.591, 4.205, 12.039], [6.92, 3.874, 10.022], [2.183, 1.842, 8.237], [8.112, 10.235, 7.899], [0.698, 2.908, 6.316], [6.995, 8.688, 9.244], [9.8, 2.844, 7.163], [0.08, 4.298, 13.795], [1.04, 2.164, 9.351], [5.594, 0.103, 7.43], [3.055, 3.872, 12.267], [8.534, 0.508, 11.126], [1.512, 9.627, 7.905], [4.99, 9.094, 12.849], [10.091, 1.973, 8.5], [8.225, 7.601, 9.528], [4.298, 4.012, 9.756], [7.318, 10.379, 5.444], [6.295, 0.757, 9.869], [2.982, 4.288, 10.708], [5.475, 7.969, 13.914], [7.854, 5.862, 6.159], [1.434, 7.113, 6.142], [9.469, 7.563, 13.008], [2.752, 8.447, 9.849], [1.994, 0.681, 5.876], [9.397, 4.352, 7.53], [10.207, 8.348, 11.827], [10.052, 0.778, 11.603], [9.086, 1.846, 15.702], [4.467, 10.342, 13.726], [1.222, 7.637, 11.855], [5.011, 2.874, 6.241], [5.503, 6.865, 5.941], [4.252, 7.87, 5.949], [3.84, 8.162, 12.08], [2.868, 5.952, 10.771], [0.732, 1.089, 10.526], [9.069, 6.907, 8.254], [4.816, 9.271, 5.233], [9.447, 8.31, 10.405], [2.61, 0.52, 16.273], [7.352, 4.93, 11.217], [2.5, 8.381, 8.297], [2.096, 2.129, 6.632], [8.59, 2.023, 6.434], [2.697, 7.511, 11.143], [5.71, 4.23, 5.66], [5.738, 3.947, 8.924], [9.38, 3.405, 13.203], [7.752, 6.339, 10.47], [6.912, 0.547, 11.374], [8.358, 2.25, 17.098], [1.685, 7.072, 7.761], [0.053, 6.23, 6.023], [9.991, 10.393, 6.15], [1.025, 9.971, 6.375], [6.222, 5.221, 12.311], [6.66, 10.376, 8.611], [6.28, 5.552, 6.447], [3.852, 8.416, 7.415], [5.303, 1.534, 5.359], [3.381, 3.003, 6.207], [5.571, 2.79, 7.786], [1.128, 8.597, 5.547], [0.2, 1.886, 15.606], [5.718, 0.02, 5.806], [2.946, 6.941, 5.456], [1.214, 2.793, 21.916], [8.416, 9.259, 20.565], [6.471, 9.226, 23.947], [5.473, 0.821, 16.451], [2.673, 8.322, 20.736], [6.468, 3.979, 23.949], [9.886, 7.529, 15.865], [8.221, 3.653, 25.76], [8.221, 8.904, 25.76], [4.719, 5.093, 24.242], [8.116, 8.408, 18.777], [1.204, 0.164, 22.01], [9.974, 1.608, 21.555], [9.97, 9.227, 23.944], [1.227, 1.211, 25.707], [8.219, 10.342, 24.234], [1.205, 4.158, 20.204], [2.876, 1.59, 21.65], [3.001, 5.251, 17.359], [9.973, 1.252, 23.753], [4.721, 1.211, 25.706], [2.967, 3.98, 23.949], [5.098, 7.603, 21.026], [2.88, 2.862, 19.941], [4.721, 10.341, 24.235], [4.628, 0.065, 22.035], [1.218, 3.651, 25.767], [8.017, 7.647, 21.652], [8.263, 0.098, 22.159], [6.47, 6.503, 23.758], [2.969, 7.757, 25.339], [6.338, 5.187, 19.948], [2.969, 2.504, 25.334], [4.715, 3.897, 20.158], [9.97, 2.506, 25.335], [6.586, 8.568, 16.422], [1.171, 9.59, 20.074], [1.216, 8.904, 25.761], [1.22, 5.091, 24.242], [9.796, 6.456, 21.693], [3.148, 5.414, 20.015], [2.972, 1.257, 23.747], [0.007, 9.89, 12.322], [3.175, 6.589, 21.586], [4.716, 3.651, 25.763], [6.526, 6.253, 21.653], [4.523, 9.418, 20.32], [9.973, 3.976, 23.948], [8.213, 1.214, 25.704], [1.28, 5.629, 21.954], [1.226, 6.463, 25.711], [1.219, 10.343, 24.234], [6.57, 10.209, 20.263], [2.974, 6.507, 23.755], [2.968, 9.231, 23.952], [9.97, 6.503, 23.757], [8.222, 6.463, 25.713], [10.336, 8.1, 20.639], [6.457, 1.394, 21.517], [6.468, 1.253, 23.748], [4.721, 8.9, 25.76], [6.471, 7.755, 25.339], [4.718, 2.604, 21.783], [8.141, 2.486, 21.321], [9.97, 7.759, 25.336], [4.728, 5.262, 22.107], [10.366, 2.727, 19.803], [6.468, 2.506, 25.332], [8.222, 5.093, 24.24], [4.72, 6.46, 25.717], [0.912, 9.106, 18.186], [5.988, 2.325, 19.613], [8.27, 3.61, 19.07], [8.292, 5.537, 17.812], [2.051, 2.885, 14.263], [6.385, 5.868, 15.471], [4.718, 9.658, 18.389], [2.068, 8.349, 15.038], [6.531, 1.761, 12.29], [6.302, 6.616, 17.725], [8.222, 5.207, 22.165], [4.278, 3.239, 14.727], [0.604, 9.893, 15.968], [6.283, 9.619, 11.958], [4.396, 3.996, 18.013], [7.177, 10.431, 17.607], [8.628, 0.27, 15.517], [4.748, 5.447, 13.953], [2.898, 0.301, 19.984], [2.41, 5.04, 15.458], [9.862, 0.145, 20.074], [7.688, 7.586, 14.649], [1.244, 4.983, 18.238], [9.942, 5.335, 20.098], [5.934, 1.814, 14.431], [3.933, 6.937, 17.228], [10.134, 2.044, 12.623], [4.139, 9.104, 15.93], [8.449, 2.804, 14.45], [10.051, 6.911, 18.131], [0.829, 6.588, 14.325], [3.783, 1.5, 17.889]]}, "structure_after_r2SCAN": {"cell_angstrom": [10.5, 10.5, 31.0], "elements": "O Si O Si O O O O O O Si O Si O O O O Si O Si O O O Si O O Si O O O O Si Si Si O O Si O Si O O O O O O O Si Si Si O Si O Si Si O Si O O O O Si O Si Si O O O O O O Si O O Hf O O O O O O O Hf O O Hf O O Hf Hf Hf Hf O O O O O Hf O O O O O Hf O Hf Hf Hf O Hf O Hf Hf O O O Hf O Hf Hf O O O O Hf O O O O O O Hf O O Hf O O Hf O O Hf Hf O O O Pr O Pr O O O O Pr O O Pr O O Pr O Pr O O O Pr O O Pr O O Pr O Pr Pr Pr", "tags": "100011000101101101011011100110011111000111001110001001111000010000000100112112122211122211122211212112212121122112112112212212222112221121122211111111111111111111111111111111", "positions_angstrom": [[1.62, 3.566, 10.019], [8.499, 0.38, 6.456], [6.005, 5.307, 8.048], [9.253, 5.872, 6.991], [8.616, 4.168, 12.001], [6.925, 3.863, 10.01], [2.183, 1.842, 8.237], [8.112, 10.235, 7.899], [0.698, 2.908, 6.316], [6.998, 8.678, 9.234], [9.8, 2.844, 7.163], [0.09, 4.279, 13.762], [1.043, 2.166, 9.345], [5.594, 0.103, 7.43], [3.045, 3.89, 12.248], [8.582, 0.469, 11.052], [1.512, 9.627, 7.905], [5.047, 9.071, 12.794], [10.091, 1.973, 8.5], [8.228, 7.595, 9.522], [4.297, 4.007, 9.745], [7.318, 10.379, 5.444], [6.288, 0.738, 9.875], [2.981, 4.293, 10.687], [5.469, 7.927, 13.866], [7.854, 5.862, 6.159], [1.434, 7.113, 6.142], [9.47, 7.507, 12.937], [2.738, 8.466, 9.845], [1.994, 0.681, 5.876], [9.397, 4.352, 7.53], [10.225, 8.317, 11.788], [10.082, 0.745, 11.569], [9.127, 1.814, 15.665], [4.548, 10.344, 13.649], [1.244, 7.608, 11.842], [5.011, 2.874, 6.241], [5.503, 6.865, 5.941], [4.252, 7.87, 5.949], [3.881, 8.166, 12.024], [2.894, 5.959, 10.735], [0.767, 1.067, 10.504], [9.069, 6.907, 8.254], [4.816, 9.271, 5.233], [9.474, 8.305, 10.368], [2.648, 0.556, 16.129], [7.374, 4.914, 11.2], [2.5, 8.381, 8.297], [2.096, 2.129, 6.632], [8.59, 2.023, 6.434], [2.719, 7.51, 11.122], [5.71, 4.23, 5.66], [5.738, 3.947, 8.924], [9.4, 3.371, 13.167], [7.774, 6.326, 10.462], [6.968, 0.51, 11.351], [8.368, 2.195, 17.054], [1.685, 7.072, 7.761], [0.053, 6.23, 6.023], [9.991, 10.393, 6.15], [1.025, 9.971, 6.375], [6.256, 5.216, 12.298], [6.66, 10.376, 8.611], [6.28, 5.552, 6.447], [3.852, 8.416, 7.415], [5.303, 1.534, 5.359], [3.381, 3.003, 6.207], [5.571, 2.79, 7.786], [1.128, 8.597, 5.547], [0.235, 1.879, 15.561], [5.718, 0.02, 5.806], [2.946, 6.941, 5.456], [1.196, 2.831, 21.767], [8.406, 9.275, 20.436], [6.454, 9.266, 23.788], [5.524, 0.789, 16.344], [2.661, 8.355, 20.577], [6.452, 4.019, 23.79], [9.888, 7.529, 15.756], [8.204, 3.693, 25.6], [8.204, 8.944, 25.601], [4.702, 5.133, 24.083], [8.068, 8.358, 18.691], [1.191, 0.199, 21.848], [9.956, 1.643, 21.389], [9.953, 9.267, 23.785], [1.21, 1.25, 25.548], [8.202, 10.382, 24.075], [1.176, 4.197, 20.048], [2.854, 1.622, 21.483], [3.0, 5.293, 17.234], [9.956, 1.292, 23.594], [4.704, 1.25, 25.547], [2.95, 4.02, 23.79], [5.08, 7.633, 20.876], [2.857, 2.899, 19.794], [4.704, 10.381, 24.076], [4.62, 0.095, 21.876], [1.201, 3.691, 25.608], [8.009, 7.683, 21.544], [8.246, 0.129, 22.01], [6.453, 6.543, 23.598], [2.952, 7.797, 25.18], [6.33, 5.227, 19.786], [2.952, 2.544, 25.175], [4.704, 3.927, 20.0], [9.953, 2.546, 25.176], [6.645, 8.536, 16.284], [1.154, 9.614, 19.91], [1.199, 8.944, 25.602], [1.203, 5.131, 24.083], [9.778, 6.481, 21.536], [3.154, 5.459, 19.851], [2.956, 1.297, 23.588], [0.026, 9.856, 12.3], [3.171, 6.623, 21.416], [4.699, 3.691, 25.604], [6.513, 6.294, 21.494], [4.504, 9.441, 20.164], [9.956, 4.016, 23.789], [8.196, 1.254, 25.545], [1.269, 5.659, 21.789], [1.209, 6.503, 25.552], [1.202, 10.383, 24.075], [6.575, 10.252, 20.096], [2.958, 6.547, 23.596], [2.952, 9.271, 23.793], [9.953, 6.542, 23.598], [8.205, 6.502, 25.554], [10.324, 8.124, 20.49], [6.448, 1.431, 21.349], [6.451, 1.293, 23.589], [4.704, 8.94, 25.601], [6.454, 7.794, 25.18], [4.698, 2.637, 21.625], [8.13, 2.527, 21.201], [9.953, 7.799, 25.177], [4.722, 5.294, 21.953], [10.35, 2.76, 19.65], [6.451, 2.545, 25.173], [8.205, 5.132, 24.08], [4.703, 6.5, 25.558], [0.866, 9.123, 18.041], [6.007, 2.376, 19.469], [8.241, 3.638, 18.929], [8.302, 5.513, 17.634], [2.055, 2.903, 14.225], [6.389, 5.777, 15.393], [4.729, 9.658, 18.243], [2.118, 8.337, 14.93], [6.631, 1.73, 12.265], [6.316, 6.625, 17.593], [8.196, 5.243, 22.016], [4.295, 3.244, 14.711], [0.653, 9.876, 15.83], [6.37, 9.565, 11.931], [4.349, 3.988, 17.875], [7.226, 10.384, 17.485], [8.715, 0.228, 15.487], [4.712, 5.438, 13.895], [2.89, 0.336, 19.805], [2.421, 5.062, 15.33], [9.839, 0.17, 19.918], [7.689, 7.449, 14.542], [1.229, 5.105, 18.118], [9.892, 5.343, 19.958], [5.963, 1.847, 14.376], [3.972, 6.939, 17.073], [10.154, 2.007, 12.598], [4.196, 9.126, 15.812], [8.461, 2.767, 14.421], [10.006, 6.94, 18.016], [0.825, 6.588, 14.248], [3.847, 1.508, 17.75]]}, "notes_on_the_results": {"known_limit": "Where our DFT code holds a lanthanide's 4f shell in the core, it uses pslibrary's PAW files with an added f projector. That projector was set by agreement with VASP, so a repeat in VASP isn't wholly independent. "}, "run_times": ["melt and quench of 2 cells with the learned potential PET-MAD, 64 runs (174 atoms): 2,315 to 6,805 s each on 4 vCPUs (AMD EPYC, Intel Xeon).", "r²SCAN relaxation in our DFT code, 128 runs (174 atoms): 188 to 1,014 s each on 16 vCPUs (AMD EPYC, Intel Xeon).", "HSE06 single point in our DFT code, 4 runs (174 atoms): 614 to 946 s each on 16 vCPUs (AMD EPYC, Intel Xeon)."]}